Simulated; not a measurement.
{"formula": "Re2SbO6", "space_group": "C2/c", "property": "optical response and colour of a metal", "method": {"name": "r²SCAN", "program": "dft", "known_error": "In our tests on 21 metals, its reflectance near 633 nm missed the measured one by 4 percentage points in the median, but by 19 to 28 in copper, TiN and AuAl₂, and in an earlier test by 38 in VN."}, "notes": ["The spectrum is that of independent particles, without local fields or spin–orbit coupling. The free electrons' damping isn't calculated, but taken as 0.1 eV. The transitions between bands are smeared by 0.1 eV, and their lifetimes, which would smooth peaks and dips, are left out.", "A reflectance is a flat surface's at normal incidence, and the colour is that of its mirror reflection in daylight. They and ε are means over polarisations. The film is free-standing and has that mean ε, and the sunlight is AM1.5G. The sphere is far smaller than the wavelength, and a value for a range is a mean over photon energy. The dip is the lowest clear local minimum from 390 to 750 nm, and its place is only rough.", "The lowest plasmon is taken as the first energy at which ε₁ rises through zero with an ε₂ under 2, or under 5 if that zero is sharp."], "values": {"unscreened_plasma_energy_of_free_electrons_eV": 2.49, "least_unscreened_plasma_energy_over_polarisations_eV": 0.63, "polarisation_of_plasmon_and_onset": "in the direction in which the crystal conducts best", "lowest_plasmon_eV": null, "interband_onset_eV": null, "reflectance_percent": {"450 nm": 24, "550 nm": 22, "633 nm": 26, "650 nm": 27}, "permittivity_at_633_nm": {"ε1": 1.9, "ε2": 5.2}, "dip_in_reflectance": {"wavelength_nm": 510, "reflectance_percent": 20}, "interband_ε2": {"0.5 eV": 13, "0.75 eV": 16, "1 eV": 12, "1.25 eV": 11, "1.5 eV": 11, "2 eV": 4.8, "3 eV": 5.2, "5 eV": 5.0}, "colour_CIELAB": {"L*": 54, "a*": 7, "b*": -3, "C*": 8}, "sunlight_absorbed_by_an_opaque_piece_percent": 64, "daylight_through_a_10_nm_film_percent": 64, "width_of_hyperbolic_range_eV": 0.23, "absorption_of_a_small_sphere_in_water_um2_per_um3": {"400 to 700 nm": 15, "700 to 1350 nm": 13}, "mean_interband_ε2_from_800_to_2500_nm": 13}, "structure": {"cell": {"a": 16.066, "b": 4.941, "c": 5.485, "beta": 91.81}, "sites": [["Re", "8f", 0.1816, 0.2331, 0.3905], ["Sb", "4e", 0, 0.696, 0.25], ["O", "8f", 0.0693, 0.4114, 0.4254], ["O", "8f", 0.141, 0.0292, 0.1133], ["O", "8f", 0.2152, 0.4763, 0.6721]], "relaxed_in": "r²SCAN", "starting_structure": "a calculated one from the Materials Project"}, "ground_state": {"method": "r²SCAN", "program": "dft", "energy_above_hull_meV_per_atom": 0, "magnetic_order": "none"}, "notes_on_the_results": {"notes": ["The free electrons' plasma energy is 2.49 eV (3.1 along b, 2.9 along c and 0.6 perpendicular to the bc plane). The plasmon is given for light polarised in the direction in which the crystal conducts best. That polarisation's ε₁ first rises through zero at 1.51 eV, but with an ε₂ of 5.3 that is too damped to count as a plasmon. That polarisation has no plasmon up to 24 eV.", "Up to 8 eV, the mean ε₂ of the transitions between bands has local peaks of 18 at 0.7 eV, 5.3 at 3.0 eV and 8.8 at 4.0 eV. For light polarised in the direction in which the crystal conducts best, the ε₂ of the transitions between bands is already over 1 at 0.3 eV, the lowest energy that is looked at, so no onset is given.", "At 633 nm, by axis, ε is 0.19 + 7.6i along a, 2.5 + 3.9i along b and 2.9 + 3.9i perpendicular to the ab plane. Depending on the polarisation, the reflectance runs from 20 to 37%, a contrast of 18 points by the unrounded values.", "Between 0.5 and 5 eV, a small sphere of it in water absorbs with its most prominent peak at 4.91 eV, where its cross-section for each volume is 57 μm² per μm³ and ε is −2.2 + 5.0i for the polarisation that absorbs most. The sphere's plasmon needs ε₁ near −3.5 and a small ε₂.", "From 0.3 eV, the lowest energy that is looked at, to 0.53 eV the crystal is hyperbolic: ε₁ is negative for one polarisation and positive for another, and in both larger in size than ε₂. The loss matters least at 0.30 eV, where ε is −83 + 45i along b and 16 + 4.3i nearly perpendicular to the bc plane. Its upper end is set by the negative ε₁, and just beyond it ε is −20 + 20i along b."]}, "run_times": {"this_property": ["r²SCAN single point with independent-particle optics (18 atoms, 270 k-points, 90 empty bands): 69 min on 16 vCPUs (AMD EPYC)."]}}